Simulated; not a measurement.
{"formula": "Pb2B5O9I", "space_group": "Pnn2", "property": "refractive index and optical absorption", "method": {"name": "r²SCAN with spin–orbit coupling, by independent particles, with the shift that would give HSE06's gap without the coupling, and without excitons, local fields or phonons", "program": "dft", "known_error": "In our tests it missed 15 measured gaps of compounds of Tl, Pb or Bi by 0.4 eV on average, mostly too low, and eight refractive indices were 4% too high."}, "notes": ["Each transition is smeared by 0.1 eV, which limits how well an onset is placed.", "In our tests on five halides of Tl or Pb, HSE06's gap with the coupling was 0.4 to 1.0 eV narrower than the measured one.", "The remaining notes are on the crystal's structure and ground state.", "The gap in r²SCAN is typically 20 to 30% too narrow, by our tests.", "With spin–orbit coupling a gap in r²SCAN is usually too narrow, so it needn't be nearer the real one than the gap without."], "caution": "The crystal's structure or ground state is in some doubt; see the notes after the results.", "values": {"refractive_index_at_long_wavelengths": 2.08, "electronic_permittivity": 4.33, "refractive_index_at_589_nm": 2.19, "refractive_index_at_589_nm_by_polarisation": {"along a": 2.22, "along b": 2.32, "along c": 2.01}, "birefringence_at_long_wavelengths": 0.213, "birefringence_at_589_nm": 0.306, "abbe_number": 12, "onset_of_direct_absorption_at_1_per_μm_eV": 3.47, "onset_above_band_gap_eV": 0.04, "onset_of_direct_absorption_at_10_per_μm_eV": 3.52, "direct_absorption_at_589_nm_per_μm": 0, "efficiency_of_an_ideal_solar_cell_0.5_μm_thick_by_direct_absorption_percent": 1.4}, "structure": {"cell": {"a": 11.602, "b": 11.77, "c": 6.518}, "sites": [["Pb", "4c", 0.0517, 0.238, 0], ["Pb", "4c", 0.2316, 0.4632, 0.3508], ["B", "4c", 0.01, 0.7533, 0.4778], ["B", "4c", 0.1811, 0.7312, 0.703], ["B", "4c", 0.2033, 0.8228, 0.3513], ["B", "4c", 0.2138, 0.2135, 0.536], ["B", "4c", 0.2332, 0.0459, 0.3175], ["O", "4c", 0.0558, 0.7202, 0.6619], ["O", "4c", 0.0795, 0.7944, 0.3252], ["O", "4c", 0.1052, 0.2599, 0.4367], ["O", "4c", 0.1921, 0.7648, 0.9174], ["O", "4c", 0.2143, 0.0873, 0.5102], ["O", "4c", 0.2214, 0.239, 0.7513], ["O", "4c", 0.2249, 0.9352, 0.259], ["O", "4c", 0.2319, 0.8206, 0.5722], ["O", "4c", 0.2387, 0.6213, 0.6618], ["I", "2a", 0, 0, 0.7959], ["I", "2b", 0, 0.5, 0.0599]], "relaxed_in": "r²SCAN", "starting_structure": "a measured one from the Crystallography Open Database"}, "ground_state": {"method": "r²SCAN", "program": "dft", "energy_above_hull_meV_per_atom": 4, "magnetic_order": "none"}, "notes_on_the_results": {"notes": ["Every transition is moved up by 0.51 eV, which without the coupling would make the least direct gap 4.15 eV, as in HSE06. The coupling narrows r²SCAN's least direct gap by 0.68 eV, to 2.96 eV, which the shift makes 3.47 eV. It narrows r²SCAN's band gap by 0.72 eV, and the same change turns the 4.15 eV in HSE06 into 3.43 eV.", "Some polarisation reaches 1 per μm at 3.47 eV, and at 3.59 eV all of them do, a spread of 0.12 eV. By axis, it is first reached at 3.47 eV along a, 3.47 eV along b and 3.59 eV along c.", "Up to 10 eV, the mean ε₂, smoothed by 0.1 eV, has peaks of 5.7 at 4.0 eV and 3.7 at 7.3 eV.", "Without the coupling, by the same functional and shift, absorption would reach 1 per μm at 4.15 eV, which is at its band gap of 4.15 eV; the spread between polarisations would be 0.40 eV; the index at 589 nm would be 2.10; the Abbe number would be 18.4; a film's efficiency would be 0.0%.", "The remaining notes are on the crystal's structure and ground state.", "The ground state's band edges weren't searched for again with spin–orbit coupling, so its gap with that may be too wide."]}, "run_times": {"this_property": ["r²SCAN single point (68 atoms, 12 k-points): 51 s on 4 vCPUs (Intel Xeon 6975P-C).", "HSE06 single point with band energies (68 atoms, 12 k-points, bands at 6 k-points): 2.5 min on 32 vCPUs (Intel Xeon).", "r²SCAN+SOC single point with band energies (68 atoms, 12 k-points, with a search for the band edges over many further k-points): 3.0 min on 16 vCPUs (Intel Xeon).", "r²SCAN+SOC single point with independent-particle optics (68 atoms, 45 k-points, 360-point k-mesh for the optics, 844 bands): 88 min on 16 vCPUs (Intel Xeon).", "r²SCAN single point with independent-particle optics, 2 runs (68 atoms, 422 bands): 2.5 min (24 k-points, 12-point k-mesh for the optics, k·p interpolation between the k-points) and 17 min (45 k-points, 360-point k-mesh for the optics) on 16 vCPUs (Intel Xeon).", "Together these used 31 vCPU-hours."]}}